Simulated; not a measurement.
{"formula": "C12H12Cu3N8", "space_group": "P-1", "property": "band gap", "method": {"name": "HSE06, without phonons or spin–orbit coupling", "program": "dft", "known_error": "In our tests on 44 magnetic insulators of 3d metals, HSE06 missed the measured gap, mostly an edge of absorption, by 0.7 eV on average, and was usually too wide."}, "notes": ["The least direct gap is taken within one spin.", "HSE06's band edges were sought on its k-mesh, at points where the ground state's bands lie at or near their edges, and where its own levels pointed to a narrower gap. So a place that symmetry doesn't fix is usually taken from those bands, and is only rough.", "Excitations within a partly filled d shell can absorb light far below this gap.", "Coordinates of k are in the reciprocal axes of the conventional cell.", "The remaining notes are on the crystal's structure and ground state.", "r²SCAN+rVV10 can choose the wrong magnetic order, or give one to a crystal that really has none."], "caution": "The crystal's structure or ground state is in some doubt; see the notes after the results.", "values": {"band_gap_eV": 3.05, "gap_type": "between opposite spins", "valence_top_at": "Γ", "conduction_bottom_at": "near k = (0.22, 0.33, 0.32)", "least_direct_gap_eV": 3.14, "least_direct_gap_at": "Γ", "sizes_of_the_largest_moments_within_atomic_spheres_μB": {"Cu": 0.7}}, "structure": {"cell": {"a": 5.426, "b": 6.462, "c": 10.017, "alpha": 105.51, "beta": 89.34, "gamma": 90.46}, "sites": [["Cu", "1a", 0, 0, 0], ["Cu", "1c", 0, 0.5, 0], ["Cu", "1f", 0.5, 0, 0.5], ["C", "2i", 0.0467, 0.4205, 0.7025], ["C", "2i", 0.0708, 0.6952, 0.4141], ["C", "2i", 0.2195, 0.9525, 0.7384], ["C", "2i", 0.2817, 0.7248, 0.236], ["C", "2i", 0.453, 0.8039, 0.8592], ["C", "2i", 0.435, 0.213, 0.2668], ["N", "2i", 0.0888, 0.5979, 0.1839], ["N", "2i", 0.2336, 0.9105, 0.8622], ["N", "2i", 0.2782, 0.7884, 0.3748], ["N", "2i", 0.4155, 0.8819, 0.6574], ["H", "2i", 0.0234, 0.7146, 0.5213], ["H", "2i", 0.0668, 0.0339, 0.7078], ["H", "2i", 0.217, 0.5101, 0.7127], ["H", "2i", 0.2623, 0.287, 0.3065], ["H", "2i", 0.4238, 0.7703, 0.173], ["H", "2i", 0.4856, 0.253, 0.0551]], "relaxed_in": "r²SCAN+rVV10", "starting_structure": "a measured one from the Crystallography Open Database"}, "ground_state": {"method": "r²SCAN+rVV10", "program": "dft", "energy_above_hull_meV_per_atom": 207, "band_gap_eV": 1.19, "magnetic_order": "ferromagnetic", "kind_of_order_is_decided_in_this_method": false}, "notes_on_the_results": {"notes": ["The valence top is in the majority spin, and the conduction bottom in the other.", "The remaining notes are on the crystal's structure and ground state.", "Its volume ends 6% smaller than in the measured structure from which it began. The calculation leaves out thermal and zero-point expansion.", "The magnetic order is undecided, since the lowest states are too close to rank with confidence."]}, "run_times": {"this_property": ["HSE06 single point with band energies (35 atoms, 24 k-points, bands at 5 k-points, spin-polarised): 97 s on 16 vCPUs (AMD EPYC)."]}}